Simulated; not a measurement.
{"formula": "Ba3Rh(BO3)3", "space_group": "R-3", "property": "electronic permittivity and Born charges", "method": {"name": "HSE06 perturbation theory, with the ions held, on the structure from r²SCAN", "program": "dft", "known_error": "In our tests of HSE06 on 19 crystals without moments, the electronic permittivity was typically 2% from the measured one, and at worst 35% too low."}, "notes": ["The indices and the reflectance, at normal incidence, hold well below the gap and above the vibrations, and the polarisability is by Clausius and Mossotti's relation. A single permittivity is a mean over directions, and the single index and the reflectance follow from the mean electronic permittivity. The principal indices are listed lowest first, and the birefringence is their spread.", "Tensors have x along a and y in the plane of a and b, and a Born tensor is that of the atom at its site's listed position, with a row for each direction of the field. An element's sites are numbered in the structure's order.", "The structure's stability wasn't tested in HSE06.", "The remaining notes are on the crystal's structure and ground state.", "In our tests on compounds of Rh, Ir, Pd, Pt or Au with oxygen or a halogen, the gap in r²SCAN was typically 30 to 50% narrower than HSE06's, which may itself be too wide."], "values": {"electronic_permittivity": 3.54, "refractive_index": 1.88, "principal_refractive_indices": [1.85, 1.85, 1.942], "birefringence": 0.093, "reflectance_below_the_gap": 0.094, "electronic_polarisability_Å3_per_formula_unit": 23.2, "electronic_permittivity_tensor": [[3.42, 0, 0], [0, 3.42, 0], [0, 0, 3.77]], "born_charges_e": [{"site": "Ba", "mean": 2.8, "tensor": [[3.01, 0.45, 0], [0.43, 2.87, 0.01], [0.06, -0.19, 2.51]]}, {"site": "Rh1", "mean": 2.67, "tensor": [[1.99, 0.05, 0], [-0.05, 1.99, 0], [0, 0, 4.01]]}, {"site": "Rh2", "mean": 2.48, "tensor": [[2.15, -0.2, 0], [0.2, 2.15, 0], [0, 0, 3.13]]}, {"site": "B", "mean": 2.27, "tensor": [[1.9, -0.85, 0.05], [-1.18, 1.6, -0.59], [-0.58, -0.07, 3.3]]}, {"site": "O1", "mean": -2.1, "tensor": [[-2.18, 0.44, -0.23], [0.73, -2.22, 0.53], [-0.15, 0.31, -1.91]]}, {"site": "O2", "mean": -1.91, "tensor": [[-2.0, 0.09, -0.48], [0.16, -1.51, 0.16], [-0.83, 0.12, -2.21]]}, {"site": "O3", "mean": -1.91, "tensor": [[-1.37, 0.17, -0.34], [0.1, -1.48, 0.67], [-0.06, 0.51, -2.89]]}]}, "structure": {"cell": {"a": 12.573, "c": 9.276}, "sites": [["Ba", "18f", 0.0372, 0.4699, 0.3014], ["Rh", "3a", 0, 0, 0], ["Rh", "3b", 0, 0, 0.5], ["B", "18f", 0.051, 0.1758, 0.2339], ["O", "18f", 0.0135, 0.2549, 0.1863], ["O", "18f", 0.0224, 0.8854, 0.1453], ["O", "18f", 0.0452, 0.1555, 0.3822]], "relaxed_in": "r²SCAN", "starting_structure": "a guess, made by putting other elements into another crystal's structure, and relaxing or resizing it with learned potentials"}, "ground_state": {"method": "r²SCAN", "program": "dft", "energy_above_hull_meV_per_atom": 0, "magnetic_order": "none"}, "run_times": {"this_property": ["HSE06 single point (32 atoms, 3×3×3 k-mesh): 23 s on 16 vCPUs (Intel Xeon).", "HSE06 DFPT permittivity and Born charges with their ground state (32 atoms, 3×3×3 k-mesh, further k-points of its own for the field's response): 2.5 min on 32 vCPUs (Intel Xeon).", "Together these used 87 vCPU-minutes."]}}